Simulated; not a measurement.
{"formula": "MgV4Ir5", "space_group": "P4/mmm", "property": "magnetic ordering temperature, exchange couplings and magnons", "method": {"name": "r²SCAN linear response, with a classical Monte Carlo", "program": "The DFT code and UppASD 6.0.2"}, "notes": ["The spins are turned slightly, with all the electrons free to relax, and the energy is mapped on E = −Σ J e·e over pairs of unit vectors, so a positive J favours parallel spins.", "The model leaves out anisotropy, which can hold a collinear order against a small gain.", "The Curie–Weiss temperature is much rougher than an ordering temperature, and can have the wrong sign where couplings compete.", "A coupling's neighbours are the number of such pairs that an atom of its first site has, on average.", "An element's sites are numbered as they come in the structure.", "The values leave out spin–orbit coupling.", "The remaining notes are on the crystal's structure and ground state.", "r²SCAN can give a metal moments that are too large, or that the real one lacks, and can choose the wrong order."], "caution": "Some of these results are doubtful; see the notes after them.", "values": {"curie_temperature_K": null, "mean_field_temperature_K": null, "curie_weiss_temperature_K": 156, "model_keeps_the_order": false, "magnon_bandwidth_meV": null, "mean_spins_with_what_they_induce_μB": {"V1": 0.8, "V2": 0.85}, "chief_couplings": [{"pair": "V1–V1", "distance_Å": 2.81, "neighbours": 4, "spins": "parallel", "J_meV": 21.5}, {"pair": "V1–V1", "distance_Å": 3.97, "neighbours": 4, "spins": "parallel", "J_meV": -0.9}, {"pair": "V1–V1", "distance_Å": 5.61, "neighbours": 4, "spins": "parallel", "J_meV": -5.2}, {"pair": "V1–V1", "distance_Å": 7.12, "neighbours": 1, "spins": "opposed", "J_meV": -3.1}, {"pair": "V1–V1", "distance_Å": 7.66, "neighbours": 4, "spins": "opposed", "J_meV": 0.9}, {"pair": "V2–V2", "distance_Å": 2.81, "neighbours": 4, "spins": "parallel", "J_meV": 14.4}, {"pair": "V2–V2", "distance_Å": 3.56, "neighbours": 1, "spins": "parallel", "J_meV": -2.1}, {"pair": "V2–V2", "distance_Å": 3.97, "neighbours": 2, "spins": "parallel", "J_meV": -1.4}, {"pair": "V2–V2", "distance_Å": 3.97, "neighbours": 2, "spins": "parallel", "J_meV": -0.9}, {"pair": "V2–V2", "distance_Å": 5.61, "neighbours": 4, "spins": "parallel", "J_meV": -8.8}, {"pair": "V1–V2", "distance_Å": 3.58, "neighbours": 1, "spins": "half opposed", "J_meV": -0.6}, {"pair": "V1–V2", "distance_Å": 4.55, "neighbours": 4, "spins": "half opposed", "J_meV": -0.9}, {"pair": "V1–V2", "distance_Å": 5.34, "neighbours": 4, "spins": "half opposed", "J_meV": 1.3}]}, "structure": {"cell": {"a": 2.806, "c": 17.842}, "sites": [["Mg", "1a", 0, 0, 0], ["V", "2g", 0, 0, 0.1997], ["V", "2g", 0, 0, 0.4003], ["Ir", "1d", 0.5, 0.5, 0.5], ["Ir", "2h", 0.5, 0.5, 0.1091], ["Ir", "2h", 0.5, 0.5, 0.3024]], "relaxed_in": "r²SCAN", "starting_structure": "a calculated one from the Alexandria database"}, "ground_state": {"method": "r²SCAN", "program": "dft", "energy_above_hull_meV_per_atom": 40, "magnetic_order": "ferrimagnetic", "kind_of_order_is_decided_in_this_method": false}, "notes_on_the_results": {"notes": ["In this calculation it is a metal.", "All of one atom's couplings add up to: V1 +66.0, V2 +26.4 meV. In such a sum each counts as positive where it favours this order. The model fades them out between 12 and 24 Å, and each sum is of the faded ones, though the chief couplings are given whole. In the model, parallel spins lie 2.4 meV per spin above this order, with the structure held.", "Cooled in UppASD, the model ends in a spiral or canted state, 5.3 meV per spin below this order. That gain is 18.6% of the cooled state's energy. In that state the V2–V2 pairs at 2.81 Å that are parallel in this order have a mean cosine of +0.23, and the V2–V2 pairs at 5.61 Å that are parallel in this order have a mean cosine of −0.88.", "In a classical Monte Carlo (UppASD) the cooled state orders at 81 K, against 256 K in mean field. Since that state isn't the collinear order that was calculated, neither of its temperatures is given as a value. Couplings from small turns may not hold so far from the calculated order, so they suggest only that turning some spins would lower it. In one direction its order has next to no stiffness, since its layers or chains are hardly coupled or since couplings cancel, and a lone layer or chain of such spins never quite orders. So the Monte Carlo's figure is only an estimate: the temperature at which the order spreads across the finite sample that was simulated, or across one of its layers. Whether and where the real crystal orders would depend on its anisotropy and on quantum fluctuations, which are left out. In a ferrimagnet the Curie–Weiss temperature describes only the susceptibility far above the transition, and says little about the transition itself.", "The response is on a k-mesh of 648 points, with a smearing of 0.1 eV.", "A metal's distant couplings converge slowly. In our test on 142 metals of up to 16 atoms, by the force theorem, a k-mesh 1.5 times as fine, with the couplings faded out by 36 Å, changed the mean-field temperature by a median 1%. It changed those stiffnesses and magnon speeds that we would give as values by a median 3%, and one in ten by over 14%, and it reversed the order's stability against small turns in 9 of the metals.", "The remaining notes are on the crystal's structure and ground state.", "The magnetic order is undecided, since the lowest states are too close to rank with confidence."]}, "run_times": {"this_property": ["r²SCAN single point (10 atoms, 98 k-points, spin-polarised, light settings): 15 s on 4 vCPUs (AMD EPYC).", "r²SCAN single point with exchange couplings (10 atoms, 648 k-points, spin-polarised): 19 min on 16 vCPUs (Intel Xeon).", "UppASD, classical Heisenberg Monte Carlo temperature scan with the model's ground state (4 spins and 3,295 couplings per cell, supercells of some thousands of spins): 26 min on 4 vCPUs (AMD EPYC).", "Together these used 6.8 vCPU-hours."]}}